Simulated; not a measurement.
{"formula": "KBaB5O9", "space_group": "P2_1/c", "property": "relaxed structure and ground state", "method": {"name": "B3LYP", "program": "dft", "in_general": "The crystal is relaxed with density functional theory in a plane-wave PAW code, using B3LYP, a hybrid functional that was fitted to molecules, with a fifth of exact exchange, with spin. DFT starts from a learned potential's guess (PET-MAD or PET-OMat) where that lies near the starting structure, and from the starting structure too where the guess goes far. A few collinear magnetic orders are tried wherever a moment survives, and the relaxation keeps the starting symmetry unless such an order lowers it. All this is at 0 K, for perfectly ordered crystals, without zero-point energy, spin–orbit coupling, a Hubbard U or long-range dispersion forces. Here r²SCAN relaxes each crystal first and searches its magnetic orders. B3LYP then relaxes it again on a coarser k-mesh, and its energy is corrected to the usual mesh by the change that r²SCAN shows between the two. In HSE06, where we tested it, that leaves an error of about 2 meV per atom in an insulator, and up to 20 in a metal. Where both functionals give a crystal no moments and a gap of over 0.15 eV, and r²SCAN shows that the coarser mesh displaces its structure, that is corrected in the same way."}, "values": {"volume_Å3_per_atom": 13.01, "density_g_per_cm3": 2.99, "formation_energy_eV_per_atom": -2.79, "band_gap_eV": 6.83, "least_direct_gap_eV": 6.87, "magnetic_order": "none"}, "structure": {"cell": {"a": 6.741, "b": 14.709, "c": 8.678, "beta": 104.52}, "sites": [["K", "4e", 0.0312, 0.0845, 0.3307], ["Ba", "4e", 0.4123, 0.732, 0.4553], ["B", "4e", 0.043, 0.1579, 0.8506], ["B", "4e", 0.0829, 0.2405, 0.6072], ["B", "4e", 0.2977, 0.5646, 0.7281], ["B", "4e", 0.3295, 0.1154, 0.7265], ["B", "4e", 0.4253, 0.5472, 0.187], ["O", "4e", 0.0056, 0.1926, 0.0005], ["O", "4e", 0.0163, 0.7306, 0.7738], ["O", "4e", 0.0944, 0.5791, 0.6985], ["O", "4e", 0.2429, 0.1848, 0.5979], ["O", "4e", 0.2555, 0.1338, 0.8655], ["O", "4e", 0.2862, 0.0244, 0.6608], ["O", "4e", 0.3707, 0.6343, 0.1697], ["O", "4e", 0.3659, 0.0232, 0.2626], ["O", "4e", 0.4404, 0.6324, 0.7302]], "relaxed_in": "B3LYP", "starting_structure": "a measured one from the Crystallography Open Database", "before_relaxation": {"space_group": "P2_1/c", "cell": {"a": 6.668, "b": 14.511, "c": 8.419, "beta": 105.09}, "sites": [["K", "4e", 0.0321, 0.0855, 0.3367], ["Ba", "4e", 0.4094, 0.7298, 0.4426], ["B", "4e", 0.044, 0.1542, 0.8642], ["B", "4e", 0.084, 0.2439, 0.6209], ["B", "4e", 0.295, 0.5611, 0.7278], ["B", "4e", 0.335, 0.1143, 0.7321], ["B", "4e", 0.42, 0.5474, 0.1748], ["O", "4e", 0.0111, 0.1848, 0.0195], ["O", "4e", 0.0153, 0.7304, 0.7581], ["O", "4e", 0.0897, 0.5746, 0.6933], ["O", "4e", 0.2464, 0.1877, 0.6057], ["O", "4e", 0.2609, 0.1304, 0.878], ["O", "4e", 0.2828, 0.0259, 0.6571], ["O", "4e", 0.362, 0.6354, 0.1487], ["O", "4e", 0.3672, 0.0254, 0.271], ["O", "4e", 0.4356, 0.6317, 0.7207]]}}, "measured": ["Measured at an unlisted temperature: a = 6.668 Å, b = 14.511 Å, c = 8.419 Å and β = 105.09° (Mutailipu et al., Inorganic Chemistry, 2016; COD 4348978). The relaxed volume is 5.9% larger. In the measured cell, the relaxed fractional coordinates put every atom within 0.20 Å of its measured place."], "notes_on_the_results": {"notes": ["Relaxed KBaB₅O₉: space group P2_1/c, 64 atoms in the primitive cell, 13.01 Å³ per atom, 2.99 g/cm³", "Neighbours: K has 8 O at 2.63 to 3.24 Å [1 more O at 3.62 Å]. Ba has 8 O at 2.76 to 2.99 Å [distorted BaO₈ hexagonal bipyramid]. B1 and B4 have 4 O at 1.44 to 1.52 Å. B2, B3 and B5 have 3 O at 1.33 to 1.41 Å. O1 has 2 B at 1.36 and 1.48 Å (137° apart), 1 Ba at 2.99 Å and 1 K at 3.24 Å. O2 and O4 have 2 B at 1.37 to 1.52 Å (121 to 122° apart), 1 Ba at 2.77 to 2.79 Å and 1 K at 2.82 to 2.86 Å. O3 and O8 have 2 B at 1.35 to 1.48 Å (124 to 135° apart) and 1 K at 2.63 to 2.74 Å. O5 has 2 B at 1.44 and 1.45 Å (121° apart) and 1 Ba at 2.79 Å. O6 has 2 B at 1.39 and 1.46 Å (125° apart) and 2 K at 2.69 and 3.08 Å. O7 has 1 B at 1.33 Å, 2 Ba at 2.77 and 2.82 Å and 1 K at 2.81 Å. O9 has 2 B at 1.38 and 1.52 Å (123° apart) and 2 Ba at 2.76 and 2.83 Å. The shortest K–B distance is 3.09 Å, Ba–B 3.27 Å and K–K 3.95 Å.", "Formation energy: −2.790 eV per atom, from bcc K (space group Im-3m), bcc Ba (space group Im-3m), α-rhombohedral B (space group R-3m) and O₂ molecules.", "Magnetism: no moments.", "r²SCAN had relaxed the crystal to 12.46 Å³ per atom.", "Band gap (B3LYP): 6.83 eV, indirect, from a point near k = (0.25, 0, 0.25) to Γ. The least direct gap is 6.87 eV, at Γ. On this structure r²SCAN's gap is 5.41 eV, and its least direct gap is 5.44 eV. Here k is in the reciprocal axes of the conventional cell."]}, "run_times": {"this_calculation": ["The learned potential PET-MAD, first guess at the structure, which DFT may not use (64 atoms): 30 s on 4 vCPUs (AMD EPYC).", "r²SCAN single point, 3 runs (64 atoms): from 21 s (48 k-points) to 68 s (12 k-points, spin-polarised) on 16 vCPUs, summing to 2.4 min.", "r²SCAN single point (64 atoms, 6 k-points): 14 s on 4 vCPUs (AMD EPYC).", "r²SCAN relaxation (64 atoms, 12 k-points, 7 steps): 27 s on 16 vCPUs (AMD EPYC).", "B3LYP relaxation (64 atoms, 6 k-points, 7 steps): 65 s on 32 vCPUs (AMD EPYC).", "r²SCAN single point with band energies, 2 runs (64 atoms, 12 k-points): 45 s (bands at 47 k-points) and 49 s (bands at 25 k-points) on 16 vCPUs (Intel Xeon).", "B3LYP single point with band energies (64 atoms, 8 k-points, bands at 1 k-point): 35 s on 32 vCPUs (AMD EPYC).", "Together these used 2.1 vCPU-hours."]}}